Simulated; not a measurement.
{"formula": "BaAl2O4", "space_group": "Ama2", "property": "effective masses", "method": {"name": "r²SCAN without spin–orbit coupling or phonons, as the bare bands' conductivity masses, averaged over each edge's carriers at 300 K", "program": "The DFT code and BoltzTraP2 26.3.1", "known_error": "In our tests against HSE06 with spin–orbit coupling, r²SCAN's mean masses were 8% off for the electrons of 12 semiconductors and 13% off for the holes of nine, which were mostly too light."}, "notes": ["A carrier's mass is the harmonic mean over directions.", "The distance to the next band is the least at one k-point, among the states within 0.1 eV of the edge.", "The remaining notes are on the crystal's structure and ground state.", "The gap in r²SCAN is typically 20 to 30% too narrow, by our tests."], "values": {"electron_mass_mₑ": 0.48, "electron_masses_by_direction_mₑ": {"along c": 0.43, "along b": 0.5, "along a": 0.5}, "electron_density_of_states_mass_mₑ": 0.47, "effective_density_of_conduction_states_at_300_K_per_cm3": 8.1e+18, "conduction_bottom_at": "Γ", "distance_to_the_next_conduction_band_eV": 1.39, "hole_mass_mₑ": 1.8, "hole_masses_by_direction_mₑ": {"along a": 1.2, "along b": 1.5, "along c": 8.6}, "hole_density_of_states_mass_mₑ": 2.2, "effective_density_of_valence_states_at_300_K_per_cm3": 8.3e+19, "valence_top_at": "Γ", "distance_to_the_next_valence_band_eV": 0.15}, "structure": {"cell": {"a": 8.808, "b": 9.124, "c": 5.172}, "sites": [["Ba", "4b", 0.25, 0.003, 0], ["Al", "8c", 0.0546, 0.3303, 0.0111], ["O", "4a", 0, 0, 0.6385], ["O", "4b", 0.25, 0.3181, 0.066], ["O", "8c", 0.0252, 0.3191, 0.6759]], "relaxed_in": "r²SCAN", "starting_structure": "a calculated one from the Open Quantum Materials Database"}, "ground_state": {"method": "r²SCAN", "program": "dft", "energy_above_hull_meV_per_atom": 0, "magnetic_order": "none"}, "run_times": {"this_property": ["r²SCAN single point with band energies (14 atoms, 48 k-points, bands at 55 k-points): 11 s on 4 vCPUs (AMD EPYC).", "r²SCAN single point with band energies, 4 runs (14 atoms, 48 k-points): from 12 s (bands at 320 k-points) to 19 s (bands at 244 k-points) on 16 vCPUs (AMD EPYC), summing to 62 s.", "BoltzTraP2, band interpolation and Boltzmann transport (14 atoms, 5 bands, 457 irreducible k-points): 5 s on 4 vCPUs (Intel Xeon).", "Together these used 18 vCPU-minutes."]}}